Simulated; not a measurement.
{"formula": "Hg3NpSe2Cl6", "space_group": "C2/m", "property": "electric field gradients and quadrupole couplings", "method": {"name": "r²SCAN+U (U = 1 eV on Np)", "program": "dft", "known_error": "These runs use the DFT code's usual PAW data, as the ground state did."}, "notes": ["The gradients are for atoms at rest. Vzz is the tensor's principal value of largest size. A coupling is the size of eQVzz/h, for the isotope's tabulated quadrupole moment Q (Stone, IAEA, INDC(NDS)-0833, 2021). A site's number counts its element's sites in the structure's order.", "Spin–orbit coupling is left out, which can move the gradients at and beside Hg and Np. In our tests it moved some heavy elements' by next to nothing, and Bi's in Bi₂Se₃ by over half.", "The gradients are those of the magnetic state, whose order, uneven filling of the orbitals or slight distortion can give a site a gradient or an asymmetry that the structure's symmetry forbids. Where it makes a site's atoms differ, the largest is given. An NQR line leaves out the hyperfine field of that order, which would split it.", "The remaining notes are on the crystal's structure and ground state.", "The ground state's moments on neptunium are the spins alone, without the orbital moments that spin–orbit coupling brings. The real moments on neptunium, and their order, may be quite different, or they may vanish.", "r²SCAN+U can choose the wrong magnetic order, or give one to a crystal that really has none."], "caution": "The crystal's structure or ground state is in some doubt; see the notes after the results.", "structure": {"cell": {"a": 15.391, "b": 7.616, "c": 6.664, "beta": 114.43}, "sites": [["Hg", "2a", 0, 0, 0], ["Hg", "4e", 0.25, 0.25, 0], ["Np", "2d", 0, 0.5, 0.5], ["Se", "4i", 0.1806, 0, 0.1414], ["Cl", "4i", 0.408, 0, 0.0651], ["Cl", "8j", 0.1125, 0.2524, 0.4801]], "relaxed_in": "r²SCAN+U (U = 1 eV on Np)", "starting_structure": "a calculated one from the Alexandria database"}, "values": {"sites": {"Hg1": {"Vzz_1e21_V_per_m2": -57.1, "asymmetry": 0.16, "Vzz_axis": "towards a neighbouring Se", "isotope": "201Hg", "quadrupole_coupling_size_MHz": 534, "highest_NQR_line_MHz": 268}, "Hg2": {"Vzz_1e21_V_per_m2": -49.5, "asymmetry": 0.27, "Vzz_axis": "towards a neighbouring Se", "isotope": "201Hg", "quadrupole_coupling_size_MHz": 463, "highest_NQR_line_MHz": 235}, "Np": {"Vzz_1e21_V_per_m2": null}, "Se": {"Vzz_1e21_V_per_m2": -23.6, "asymmetry": 0.51}, "Cl1": {"Vzz_1e21_V_per_m2": 2.96, "asymmetry": 0.41, "isotope": "35Cl", "quadrupole_coupling_size_MHz": 5.86, "highest_NQR_line_MHz": 3.01}, "Cl2": {"Vzz_1e21_V_per_m2": -4.8, "asymmetry": 0.59, "isotope": "35Cl", "quadrupole_coupling_size_MHz": 9.47, "highest_NQR_line_MHz": 5.01}}}, "ground_state": {"method": "r²SCAN+U", "program": "dft", "energy_above_hull_meV_per_atom": 45, "magnetic_order": "ferromagnetic", "kind_of_order_is_decided_in_this_method": false}, "notes_on_the_results": {"notes": ["In 10²¹ V/m², Vzz comes out as −11.8 (asymmetry 0.65) at Np. That isn't given as a value, since the f shell may be partly filled, and this calculation can't be relied on for which of its orbitals are filled.", "We haven't compared a gradient at Hg1 and Hg2 with measurement, so the known error doesn't cover it.", "The remaining notes are on the crystal's structure and ground state.", "The magnetic order is undecided, since the lowest states are too close to rank with confidence.", "The gap depends on the order: in r²SCAN+U and on the same k-points, another state, with opposed spins and no net moment, has a gap that is 0.05 eV wider.", "The electrons with a U may settle in several states, and this is the lowest that a search found in this cell."]}, "run_times": {"this_property": ["r²SCAN+U single point with electric field gradients (12 atoms, 128 k-points, spin-polarised): 4.2 min on 4 vCPUs (Intel Xeon)."]}}